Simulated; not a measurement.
{"formula": "ICl", "space_group": "P2_1/c", "property": "relaxed structure and ground state", "method": {"name": "revPBE+D3", "program": "dft", "in_general": "The crystal is relaxed with density functional theory in a plane-wave PAW code, using revPBE+D3, with spin. That is revPBE, a GGA functional, with the D3(BJ) correction for dispersion forces. DFT starts from a learned potential's guess (PET-MAD or PET-OMat) where that lies near the starting structure, and from the starting structure too where the guess goes far. A few collinear magnetic orders are tried wherever a moment survives, and the relaxation keeps the starting symmetry unless such an order lowers it. All this is at 0 K, for perfectly ordered crystals, without zero-point energy, spin–orbit coupling or a Hubbard U."}, "values": {"volume_Å3_per_atom": 33.1, "density_g_per_cm3": 4.07, "formation_energy_eV_per_atom": -0.235, "band_gap_eV": 1.63, "least_direct_gap_eV": 1.72, "magnetic_order": "none"}, "structure": {"cell": {"a": 11.732, "b": 4.293, "c": 11.795, "beta": 116.95}, "sites": [["I", "4e", 0.1871, 0.1238, 0.1123], ["I", "4e", 0.2949, 0.6304, 0.8672], ["Cl", "4e", 0.0912, 0.142, 0.3847], ["Cl", "4e", 0.4733, 0.6379, 0.348]], "relaxed_in": "revPBE+D3", "starting_structure": "a measured one from the Crystallography Open Database", "before_relaxation": {"space_group": "P2_1/c", "cell": {"a": 12.357, "b": 4.38, "c": 11.9, "beta": 117.45}, "sites": [["I", "4e", 0.179, 0.134, 0.091], ["I", "4e", 0.297, 0.632, 0.861], ["Cl", "4e", 0.084, 0.152, 0.378], ["Cl", "4e", 0.462, 0.642, 0.342]]}}, "measured": ["Measured at an unlisted temperature: a = 12.357 Å, b = 4.380 Å, c = 11.900 Å and β = 117.45° (Wyckoff, Crystal Structures, volume 1, 1963; COD 9008992). The relaxed volume is 7.3% smaller. In the measured cell, the relaxed fractional coordinates put every atom within 0.23 Å of its measured place. One I atom's nearest Cl in the measured crystal lies at 2.44 Å, and in the relaxed one those two lie 2.60 Å apart. Either the calculation or the measurement may be at fault, since published coordinates are often much less sure than the cell."], "notes_on_the_results": {"notes": ["Relaxed ICl: space group P2_1/c, 16 atoms in the primitive cell, 33.10 Å³ per atom, 4.07 g/cm³", "Neighbours: I1 has 1 Cl at 2.60 Å and 1 I at 2.90 Å (Cl–I–I 179°). I2 has 2 Cl at 2.42 and 2.75 Å and 1 I at 2.90 Å. Cl1 has 2 I at 2.60 and 2.75 Å (105° apart). Cl2 has 1 I at 2.42 Å.", "The strongest bonds, judged by their lengths, form chains, and the shortest contact between those is Cl–Cl at 3.41 Å.", "DFT ends in this structure both from the starting structure and from a learned potential's guess.", "Formation energy: −0.235 eV per atom, from solid I₂ (space group Cmce) and Cl₂ molecules.", "Magnetism: no moments survive from a start with parallel spins.", "Band gap (revPBE+D3): 1.63 eV, indirect, from a point near k = (0.04, 0, 0.27) to a point near k = (0.52, 0.03, −0.44). At their nearest, the two edges' k-points lie 0.29 Å⁻¹ apart. The least direct gap is 1.72 eV, at a point near k = (0.32, 0, −0.56). Here k is in the reciprocal axes of the conventional cell."]}, "run_times": {"this_calculation": ["revPBE+D3 single point, 2 runs (16 atoms, spin-polarised): 11 s (18 k-points) and 13 s (24 k-points) on 4 vCPUs (AMD EPYC).", "revPBE+D3 relaxation, 3 runs (16 atoms): from 8 s (24 k-points, 2 steps) to 28 s (18 k-points, 12 steps) on 4 vCPUs (AMD EPYC), summing to 49 s.", "revPBE+D3 relaxation (16 atoms, 84 k-points, 2 steps): 7 s on 16 vCPUs (AMD EPYC).", "revPBE+D3 single point with band energies, 2 runs (16 atoms, 24 k-points): 7 s (bands at 44 k-points) and 8 s (bands at 54 k-points) on 16 vCPUs (AMD EPYC).", "revPBE+D3 single point with band energies (16 atoms, 24 k-points, bands at 25 k-points): 11 s on 4 vCPUs (AMD EPYC).", "s-dftd3, D3 dispersion energies at several volumes (16 atoms): 1 s on 4 vCPUs (AMD EPYC).", "Together these used 12 vCPU-minutes."]}}